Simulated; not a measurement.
{"formula": "DyMgIn", "space_group": "P-62m", "property": "optical response and colour of a metal", "method": {"name": "r²SCAN", "program": "our DFT code", "known_error": "In our tests on 21 metals, its reflectance near 633 nm missed the measured one by 4 percentage points in the median, but by 19 to 28 in copper, TiN and AuAl₂, and in an earlier test by 38 in VN."}, "notes": ["The spectrum is that of independent particles, without local fields or spin–orbit coupling. The free electrons' damping isn't calculated, but taken as 0.1 eV. The transitions between bands are smeared by 0.1 eV, and their lifetimes, which would smooth peaks and dips, are left out.", "A reflectance is a flat surface's at normal incidence, and the colour is that of its mirror reflection in daylight. They and ε are means over polarisations. The film is free-standing and has that mean ε, and the sunlight is AM1.5G. The sphere is far smaller than the wavelength, and a value for a range is a mean over photon energy. The dip is the lowest clear local minimum from 390 to 750 nm, and its place is only rough.", "The 4f electrons of Dy are held in the core, so every transition from or to them is missing.", "The lowest plasmon is taken as the first energy at which ε₁ rises through zero with an ε₂ under 2, or under 5 if that zero is sharp. The strongest peak of energy loss can lie far higher. Over 8 eV ε₁ often grazes zero, so the plasmon can be many eV wide, and another zero could have counted. Its energy hasn't been tested against measurement.", "The remaining notes are on the crystal's structure and ground state.", "Dy is calculated as trivalent, with its 4f electrons held in the core, so their moment and levels are left out. Its PAW file is pslibrary's, regenerated with an added f projector that was set by agreement with VASP."], "caution": "The crystal's structure or ground state is in some doubt; see the notes after the results.", "values": {"unscreened_plasma_energy_of_free_electrons_eV": 1.77, "least_unscreened_plasma_energy_over_polarisations_eV": 1.41, "polarisation_of_plasmon_and_onset": "along c", "lowest_plasmon_eV": 12.24, "interband_onset_eV": null, "reflectance_percent": {"450 nm": 55, "550 nm": 60, "633 nm": 61, "650 nm": 62}, "permittivity_at_633_nm": {"ε1": -4.5, "ε2": 25}, "dip_in_reflectance": {"wavelength_nm": 580, "reflectance_percent": 58}, "interband_ε2": {"0.5 eV": 22, "0.75 eV": 32, "1 eV": 42, "1.25 eV": 38, "1.5 eV": 40, "2 eV": 24, "3 eV": 13, "5 eV": 7.2}, "plasmonic_quality_−ε1/ε2_at_633_nm": 0.18, "colour_CIELAB": {"L*": 82, "a*": -3, "b*": 3, "C*": 4}, "sunlight_absorbed_by_an_opaque_piece_percent": 40, "daylight_through_a_10_nm_film_percent": 19, "width_of_hyperbolic_range_eV": 0.0, "absorption_of_a_small_sphere_in_water_um2_per_um3": {"400 to 700 nm": 16, "700 to 1350 nm": 3.4}, "mean_interband_ε2_from_800_to_2500_nm": 35}, "structure": {"cell": {"a": 7.496, "c": 4.658}, "sites": [["Dy", "3f", 0.4348, 0, 0], ["Mg", "3g", 0.7587, 0, 0.5], ["In", "1a", 0, 0, 0], ["In", "2d", "1/3", "2/3", 0.5]], "relaxed_in": "r²SCAN", "starting_structure": "a calculated one from the Materials Project"}, "ground_state": {"method": "r²SCAN", "program": "our DFT code", "energy_above_hull_meV_per_atom": 0, "magnetic_order_without_4f_moments": "none"}, "notes_on_the_results": {"notes": ["The free electrons' plasma energy is 1.77 eV (1.4 across c and 2.3 along c). The plasmon is given for light polarised along c, where the crystal conducts best. That polarisation's ε₁ first rises through zero at 0.27 eV, but with an ε₂ of 40 that is too damped to count as a plasmon. The lowest zero that is sharp, or has little loss, is the plasmon at 12.24 eV.", "Up to 8 eV, the mean ε₂ of the transitions between bands has local peaks of 41 at 1.0 eV and 8.3 at 4.6 eV. For light polarised along c, the ε₂ of the transitions between bands is already over 1 at 0.3 eV, the lowest energy that is looked at, so no onset is given. A clear window, in which it stays under 1 just above the plasmon, is looked for only where the plasmon lies under 5 eV.", "The absorption of a small sphere of it in water has no strong, clear peak between 0.5 and 5 eV, but rises to 75 μm² per μm³ by 5 eV. The sphere's plasmon needs ε₁ near −3.5 and a small ε₂.", "From 1.53 eV to 1.72 eV, ε₁ is negative for one polarisation and positive for another. But to count as hyperbolic it has to be larger in size than ε₂ in both, and no such range is 0.05 eV wide. Within that stretch it comes nearest at 1.60 eV, where ε is −1.5 + 35i across c and 6.5 + 36i along c.", "The remaining notes are on the crystal's structure and ground state.", "Learned potentials relaxed some other structures of this formula and put them higher, and DFT didn't calculate them, so one may still be lower."]}, "run_times": {"this_property": ["Our DFT code, r²SCAN single point with independent-particle optics (9 atoms, 360 k-points, 78 empty bands): 38 min on 4 vCPUs (AMD EPYC)."]}}